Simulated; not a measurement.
{"film": "amorphous Si₄O₅N₂", "gas": "H₂", "method": "Plane-wave PAW DFT in VASP 6.6.1, at Γ, in fixed periodic cells with one neutral molecule or atom of the gas. The learned potential PET-MAD-S 1.6, with D3, proposed the sites and paths, and chose the optimiser's steps. Any structure here was then relaxed on r²SCAN+rVV10's own forces, with a cutoff of 400 eV and VASP's standard PAW datasets for most non-metals. Those settings also gave the vibrations, and leave multiple bonds such as N₂'s about 1% too long. Energies are single points at those structures, with more accurate datasets and a cutoff of 600 eV, in r²SCAN+rVV10, rev-vdW-DF2, PBE0-D3(BJ) and r²SCAN. The last lacks long-range dispersion, and any of them may prefer another site or path than the first's. Spin is assumed to be absent. Energies have no zero-point or thermal term, unless they say so.", "cells": "The film is modelled by 6 periodic cells, with no surface, which were chosen from 32 for a low energy, a wide gap and few dangling bonds. First learned NEP potentials quenched them from the melt at a median of about 4 K/ps and a chosen density, with springs against gas molecules, and the learned PET-MAD-S 1.6 annealed those. r²SCAN, in an earlier build of our DFT code, then aged each by keeping whichever of over 100 local disturbances lowered it, and r²SCAN+rVV10 relaxed it to zero stress. This case tried 5 of them, with their atoms relaxed again in VASP.", "check_against_measurements": "This case has no verdict of its own. r²SCAN+rVV10's medians, with zero-point energy, were compared with measurements by marks that were set beforehand. For He, Ne, H₂, O₂, Ar and N₂ in plain, melt-quenched amorphous SiO₂ they're 0.07 eV from silica glass's heats of solution on average, and five bind too strongly. That passes the mark of 0.1 eV, but is 64% of their mean size, so it shows little more than that they're small. SiO₂ of ordinary density that was built by bond switching does the same.", "known_errors": "These are in r²SCAN+rVV10, with percentages of the values' mean size. A case's cells scatter by 0.12 eV (33%) on average, as a standard deviation, so a median of five is itself rough. In cells of 22 films, nearly all of light elements, eight k-points, relaxing at the final settings, or single points in a second code (our DFT code) each moved the value by at most 0.006 eV (under 2%) on average, as did eight copies of the cell with one molecule, in the learned potential. A harder search from another seed found a site more than 0.05 eV lower in 1 of 30 cells, by 0.38 eV (57% of that one).", "film_alone": {"atoms_in_a_cell": {"N": 20, "O": 50, "Si": 40}, "density_g_per_cm3": 2.5, "median_gap_at_Γ_eV": {"r²SCAN+rVV10": 4.25, "rev-vdW-DF2": 3.69, "PBE0-D3(BJ)": 6.07, "r²SCAN": 4.33}}, "definitions": "A cell's energy of solution is that of moving one molecule or atom from the vacuum to the lowest site found in that cell, and is negative where it binds. The gas has to stay whole, with no new covalent bond, though it may bind to a metal's ion, and H₂O, NH₃, HF and H₂ to any cation. The potential relaxed it from dozens of starts in each cell, and r²SCAN+rVV10 from the lowest few of those. A real film also has rare sites that cells so small lack, which could hold the first of a gas more tightly. The gas's vibrations are harmonic, with the film held. One whose force constant is negative or under 0.05 eV/Å² is listed as soft, and is raised to that wherever it's used. The film's strain energy is that of its atoms as they stand, with the gas taken away, minus the relaxed film's. Two of the film's atoms count as bonded up to 0.33 Å beyond their covalent radii's sum, but not a metal to a metal, Si or Ge, nor two cations that only share an edge. A bond is listed as broken or made only if their distance also changes by more than 0.5 Å.", "cells_with_a_value": 5, "free_gas_in_r²SCAN+rVV10": {"bonds_Å": [0.742], "wavenumbers_per_cm": [4400]}, "median_energy_of_solution_eV": {"r²SCAN+rVV10": -0.13, "rev-vdW-DF2": -0.12, "PBE0-D3(BJ)": -0.14, "r²SCAN": -0.03}, "methods_with_dispersion_agree": {"on_the_sign": true, "spread_eV": 0.02, "as_a_percent_of_r²SCAN+rVV10's": 15}, "r²SCAN+rVV10's_median_with_the_gas's_zero-point_energy_eV": -0.06, "by_cell": {"cell 1": {"energy_above_the_free_gas_eV": {"r²SCAN+rVV10": -0.15, "rev-vdW-DF2": -0.14, "PBE0-D3(BJ)": -0.17, "r²SCAN": -0.05}, "r²SCAN+rVV10": {"zero-point_energy_above_the_free_gas's_eV": 0.07, "gas's_wavenumbers_per_cm": [120, 180, 260, 300, 330, 4340], "gas's_bonds_Å": [0.747], "nearest_contacts_Å": "H···O 2.73, H···N 2.79, H···O 2.96, H···O 2.98, H···O 3.00, H···O 3.10", "gas's_Bader_charge": 0.0, "from_its_centre_to_the_untouched_film's_nearest_atom_Å": 2.89, "film's_largest_move_Å": "O 0.04", "film's_strain_energy_eV": 0.0, "film's_bonds_changed": "none", "gas's_atoms_from_its_centre_Å": "H -0.02 -0.32 0.20; H 0.02 0.32 -0.20", "film's_atoms_within_4_Å_of_that_centre": "O -2.11 -0.59 1.94; N 1.60 2.03 -1.74; O 0.46 -0.10 -3.14; O 2.29 -1.43 1.67; O 2.22 1.16 2.01; O 3.20 0.28 -0.16; O -2.31 1.93 1.31; O 0.13 -0.12 3.28; Si -3.03 0.50 1.26; O -1.11 -2.83 1.36; O 0.05 2.37 2.44; Si 3.09 -0.05 1.41; Si 0.99 1.22 3.03; N -3.54 0.41 -0.37; Si 3.15 1.31 -1.40; O 0.05 3.73 -0.31; Si 1.53 1.14 -3.23; Si -1.91 -2.06 2.54; Si -1.47 2.88 2.25"}}, "cell 2": {"energy_above_the_free_gas_eV": {"r²SCAN+rVV10": -0.13, "rev-vdW-DF2": -0.11, "PBE0-D3(BJ)": -0.14, "r²SCAN": -0.03}, "r²SCAN+rVV10": {"zero-point_energy_above_the_free_gas's_eV": 0.08, "gas's_wavenumbers_per_cm": [160, 220, 230, 360, 410, 4350], "gas's_bonds_Å": [0.747], "nearest_contacts_Å": "H···O 2.67, H···O 2.78, H···O 2.83, H···O 2.88, H···O 2.89, H···Si 2.97", "gas's_Bader_charge": 0.01, "from_its_centre_to_the_untouched_film's_nearest_atom_Å": 2.83, "film's_largest_move_Å": "O 0.04", "film's_strain_energy_eV": 0.0, "film's_bonds_changed": "none", "gas's_atoms_from_its_centre_Å": "H 0.27 0.01 -0.26; H -0.27 -0.01 0.26", "film's_atoms_within_4_Å_of_that_centre": "O -1.09 2.47 -0.96; O -0.29 -1.43 2.51; O 0.63 -2.13 -2.00; Si 0.51 -2.93 -0.58; O -0.20 0.94 -2.89; O 2.09 -0.40 2.19; O -1.04 -2.88 -0.17; Si 1.25 -1.79 2.17; N 1.62 -2.56 0.70; O 2.14 1.51 -1.86; O -2.50 0.56 -2.01; Si -1.50 1.77 -2.39; O 3.41 0.96 0.33; N 1.64 3.25 0.11; Si 2.86 2.21 -0.59; Si 0.00 3.62 -0.56; Si 1.29 1.38 -3.21; O -1.81 0.45 3.23; Si 3.26 0.66 1.90; Si -0.82 -0.67 3.86"}}, "cell 3": {"energy_above_the_free_gas_eV": {"r²SCAN+rVV10": -0.15, "rev-vdW-DF2": -0.17, "PBE0-D3(BJ)": -0.17, "r²SCAN": -0.05}, "r²SCAN+rVV10": {"zero-point_energy_above_the_free_gas's_eV": 0.05, "gas's_wavenumbers_per_cm": ["soft", "soft", 160, 180, 230, 4340], "gas's_bonds_Å": [0.747], "nearest_contacts_Å": "H···O 2.89, H···O 2.95, H···O 3.25, H···O 3.27, H···N 3.35, H···O 3.35", "gas's_Bader_charge": 0.0, "from_its_centre_to_the_untouched_film's_nearest_atom_Å": 3.17, "film's_largest_move_Å": "O 0.01", "film's_strain_energy_eV": 0.0, "film's_bonds_changed": "none", "gas's_atoms_from_its_centre_Å": "H 0.29 -0.08 0.22; H -0.29 0.08 -0.22", "film's_atoms_within_4_Å_of_that_centre": "O -2.55 1.88 -0.23; O 0.66 0.27 3.13; O -1.64 1.61 2.32; N 1.09 -2.13 -2.39; O 2.44 0.10 -2.36; N -2.48 -2.06 1.16; O -0.97 -3.26 -0.70; O 1.00 2.88 1.73; O -3.43 -0.50 -0.93; Si -0.43 -2.84 -2.15; Si -0.90 0.67 3.41; O -1.52 -1.79 -2.72; Si -2.28 2.61 1.21; Si -1.34 -3.33 0.84; Si 1.56 -0.85 -3.38; O -0.03 -3.38 1.80; O -1.69 -0.72 3.45"}}, "cell 4": {"energy_above_the_free_gas_eV": {"r²SCAN+rVV10": -0.11, "rev-vdW-DF2": -0.11, "PBE0-D3(BJ)": -0.14, "r²SCAN": -0.01}, "r²SCAN+rVV10": {"zero-point_energy_above_the_free_gas's_eV": 0.09, "gas's_wavenumbers_per_cm": ["soft", 280, 300, 350, 400, 4350], "gas's_bonds_Å": [0.747], "nearest_contacts_Å": "H···O 2.45, H···O 2.46, H···O 2.66, H···O 2.93, H···O 3.00, H···N 3.12", "gas's_Bader_charge": 0.0, "from_its_centre_to_the_untouched_film's_nearest_atom_Å": 2.76, "film's_largest_move_Å": "O 0.03", "film's_strain_energy_eV": 0.0, "film's_bonds_changed": "none", "gas's_atoms_from_its_centre_Å": "H -0.35 -0.02 0.14; H 0.35 0.02 -0.14", "film's_atoms_within_4_Å_of_that_centre": "O 2.21 -0.97 -1.37; O -2.53 -0.44 1.19; O 1.48 2.42 -0.34; O 0.26 -2.34 1.81; O 2.57 -0.66 1.77; O -1.44 -2.15 -1.89; N -0.98 3.07 0.26; N -3.07 0.22 -1.36; Si 1.54 -1.67 2.57; Si 0.64 3.32 0.69; Si -3.57 0.48 0.31; O -1.24 -0.06 3.43; Si -2.65 -1.12 -2.36; Si -2.57 -0.76 2.81; Si -1.10 -3.21 1.99; Si 2.45 2.69 -1.60"}}, "cell 5": {"energy_above_the_free_gas_eV": {"r²SCAN+rVV10": -0.12, "rev-vdW-DF2": -0.12, "PBE0-D3(BJ)": -0.14, "r²SCAN": -0.02}, "r²SCAN+rVV10": {"zero-point_energy_above_the_free_gas's_eV": 0.06, "gas's_wavenumbers_per_cm": ["soft", "soft", 180, 280, 350, 4360], "gas's_bonds_Å": [0.746], "nearest_contacts_Å": "H···O 2.72, H···O 2.75, H···O 2.81, H···O 2.94, H···N 3.09, H···O 3.12", "gas's_Bader_charge": 0.01, "from_its_centre_to_the_untouched_film's_nearest_atom_Å": 2.85, "film's_largest_move_Å": "O 0.03", "film's_strain_energy_eV": 0.0, "film's_bonds_changed": "none", "gas's_atoms_from_its_centre_Å": "H 0.29 -0.15 -0.18; H -0.29 0.15 0.18", "film's_atoms_within_4_Å_of_that_centre": "O -1.48 1.95 -1.52; O 1.05 -2.74 -0.49; O -3.00 0.01 -0.55; N 1.55 -1.33 2.38; O 1.60 1.34 2.36; O -0.77 0.15 3.09; Si 0.87 0.11 3.10; Si -2.52 0.75 -1.92; O 2.70 1.85 0.02; O 0.55 3.38 -0.45; O -1.93 -0.44 -2.87; O 2.34 0.40 -2.64; Si 3.03 1.59 1.63; Si 0.09 -3.79 0.29; Si -0.97 3.46 -1.28; O -0.20 -3.39 1.85; O 3.36 -1.89 0.30; Si 2.64 -2.73 -0.82; Si 2.19 3.12 -0.80; Si 3.19 -1.34 1.80"}}}, "run_times": ["r²SCAN+rVV10 relaxation and vibrations of the free gas, in VASP (2 atoms): 198 s on 16 vCPUs (AMD EPYC).", "single points in r²SCAN+rVV10, then rev-vdW-DF2, then r²SCAN, then PBE0-D3(BJ), in VASP, 16 runs (2 to 112 atoms): 162 to 1,662 s each on 16 vCPUs (AMD EPYC, Intel Xeon).", "r²SCAN+rVV10 relaxation of the film alone, in VASP, 6 runs (110 atoms): 214 to 354 s each on 16 vCPUs (AMD EPYC, Intel Xeon).", "the search for sites and paths with the learned potential PET-MAD-S 1.6, 5 runs (112 atoms): 1,527 to 5,417 s each on 16 vCPUs (AMD EPYC, Intel Xeon).", "r²SCAN+rVV10 relaxation of the gas at a site, in VASP, 20 runs (112 atoms): 140 to 447 s each on 16 vCPUs (AMD EPYC, Intel Xeon).", "r²SCAN+rVV10 search for the saddle at a top, in VASP, 15 runs (112 atoms): 301 to 584 s each on 16 vCPUs (AMD EPYC, Intel Xeon).", "r²SCAN+rVV10 relaxations from both sides of the highest top, in VASP, 5 runs (112 atoms): 669 to 1,710 s each on 16 vCPUs (AMD EPYC, Intel Xeon).", "single points in r²SCAN+rVV10, in VASP, 10 runs (110 atoms): 178 to 287 s each on 16 vCPUs (AMD EPYC, Intel Xeon).", "r²SCAN+rVV10 vibrations of the gas in the held film, in VASP, 10 runs (112 atoms): 435 to 1,014 s each on 16 vCPUs (AMD EPYC, Intel Xeon)."]}